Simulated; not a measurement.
{"formula": "YOs4P12", "space_group": "Im-3", "property": "Bader charges", "method": {"name": "r²SCAN, with Bader's analysis of the density", "program": "our DFT code", "known_error": "In our tests on over 100 crystals, our DFT code's and VASP's mean charges of an element differed by 0.01 e in the median, and by about 0.3 e at most, in perchlorates, where our DFT code's match a calculation with all the electrons."}, "notes": ["A Bader charge is not an oxidation state: in a salt it's usually smaller, and in an alloy it also counts how the atoms share the space.", "Our own script averages the atoms' charges, and gives any maximum of the density on a bond between two like atoms of a non-metal or metalloid to those atoms.", "Electrons between the atoms, as in an electride, count as an atom's unless the density has a maximum there.", "The values leave out spin–orbit coupling."], "structure": {"cell": {"a": 8.08}, "sites": [["Y", "2a", 0, 0, 0], ["Os", "8c", 0.25, 0.25, 0.25], ["P", "24g", 0, 0.1423, 0.3564]], "relaxed_in": "r²SCAN", "starting_structure": "a calculated one from the Materials Cloud three-dimensional crystals database, as copied in the data set Massive Atomic Diversity"}, "values": {"mean_charges_e": {"Y": 1.92, "Os": 0.01, "P": -0.16}, "mean_basin_volumes_Å3": {"Y": 14.7, "Os": 16.6, "P": 15.2}}, "ground_state": {"method": "r²SCAN", "program": "our DFT code", "energy_above_hull_meV_per_atom": 48, "magnetic_order": "none"}, "run_times": {"this_property": ["Our DFT code, r²SCAN single point with Bader charges (17 atoms, 7×7×7 k-mesh): 30 s on 4 vCPUs (AMD EPYC)."]}}